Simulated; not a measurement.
{"formula": "Ti4V3Ni5", "space_group": "Amm2", "property": "relaxed structure and formation energy", "method": {"name": "r²SCAN", "program": "dft", "known_error": "On magnetic metals in our tests, it missed measured formation enthalpies by 0.08 eV per atom and volumes by 2% on average. Its competing phases and elements may have used any of our builds. Put on one zero, their energies agreed within 0.13 meV per atom in nine of ten, but about one magnetic run in fifty ended in another state."}, "notes": ["A learned potential took the relaxation's first steps, and DFT finished it. No distortion of lower symmetry was looked for, except any that an order of spins or orbitals brings, so the crystal may be unstable against one.", "The hull is built from a list of measured and predicted phases of these elements, in the same method. Most of those were relaxed by a learned potential and then loosely by DFT, which in a few left the potential's cell as it was.", "In our tests the cohesive energies of 22 transition metals missed by 0.4 eV per atom on average, and a compound carries its elements' errors in proportion.", "The states at the Fermi level are averaged over about 0.1 eV.", "A label such as Ti1 counts that element's sites, in the structure's order.", "The formation energy is relative to ω-Ti (lower in r²SCAN than its usual form), bcc V and ferromagnetic fcc Ni.", "Our list of phases has no other structure of this formula, so none was compared.", "r²SCAN can give a metal moments that are too large, or that the real one lacks, and can choose the wrong order."], "caution": "Some of these results are doubtful; see the notes after them.", "values": {"formation_energy_eV_per_atom": -0.28, "energy_above_hull_meV_per_atom": 43, "cohesive_energy_eV_per_atom": 4.95, "band_gap_eV": 0.0, "states_at_fermi_level_per_eV_per_atom": 0.99, "unenhanced_sommerfeld_coefficient_mJ_per_K2_per_mol_of_atoms": 2.33, "density_g_per_cm3": 6.67, "volume_Å3_per_atom": 13.23, "magnetic_order": "antiferromagnetic", "kind_of_order_is_decided_in_this_method": false, "net_moment_μB_per_formula_unit": 0.0, "dimensions_of_bonding": 3, "is_polar": true, "nearest_neighbours_Å": {"V–Ni": 2.31, "Ni–Ni": 2.35, "Ti–Ni": 2.75, "Ti–V": 2.76}, "neighbours": {"Ti1": "7 Ni at 2.75 to 2.93 Å, 5 V (2 at 2.82, 2 at 2.84 and 1 at 2.89 Å) and 4 Ti (1 at 2.94, 2 at 2.98 and 1 at 3.01 Å)", "Ti2": "4 V (1 at 2.76, 1 at 2.81 and 2 at 2.88 Å), 4 Ti (1 at 2.77, 2 at 2.98 and 1 at 3.01 Å) and 8 Ni at 2.77 to 2.90 Å", "V1": "4 Ni (2 at 2.31 and 2 at 2.55 Å), 2 V at 2.53 Å and 6 Ti (2 at 2.76 and 4 at 2.84 Å) [icosahedron]", "V2": "5 Ni (4 at 2.40 and 1 at 2.42 Å), 1 V at 2.53 Å and 6 Ti at 2.81 to 2.89 Å [icosahedron]", "Ni1 and Ni3": "4 Ni at 2.35 to 2.49 Å, 2 V at 2.40 to 2.42 Å and 6 Ti at 2.77 to 2.82 Å [icosahedron]", "Ni2": "4 V (1 at 2.31, 2 at 2.40 and 1 at 2.55 Å), 2 Ni at 2.39 and 2.45 Å and 6 Ti (2 at 2.75, 2 at 2.90 and 2 at 2.93 Å) [icosahedron]"}, "lowest_mixture_of_other_formulas": [{"formula": "TiNi", "space_group": "Cmcm", "share_of_atoms": 0.667, "formation_energy_eV_per_atom": -0.4, "structure_is_from": "the Materials Project"}, {"formula": "V3Ni", "space_group": "Pm-3n", "share_of_atoms": 0.333, "formation_energy_eV_per_atom": -0.17, "structure_is_from": "the Materials Project"}], "energy_above_that_mixture_meV_per_atom": 43}, "structure": {"cell": {"a": 7.791, "b": 4.839, "c": 8.419}, "sites": [["Ti", "4c", 0.1886, 0, 0], ["Ti", "4c", 0.3224, 0, 0.3349], ["V", "2a", 0, 0, 0.4713], ["V", "4c", 0.2519, 0, 0.6617], ["Ni", "2b", 0.5, 0, 0.8352], ["Ni", "4d", 0, 0.2469, 0.2364], ["Ni", "4e", 0.5, 0.243, 0.0794]], "relaxed_in": "r²SCAN", "before_relaxation": {"source": "a guess, made by putting other elements into another crystal's structure, and relaxing or resizing it with learned potentials", "space_group": "Amm2", "cell": {"a": 7.822, "b": 4.822, "c": 8.385}, "sites": [["Ti", "4c", 0.1889, 0, 0], ["Ti", "4c", 0.3215, 0, 0.3391], ["V", "2a", 0, 0, 0.4726], ["V", "4c", 0.2528, 0, 0.6649], ["Ni", "2b", 0.5, 0, 0.8362], ["Ni", "4d", 0, 0.2488, 0.2385], ["Ni", "4e", 0.5, 0.243, 0.0812]]}}, "notes_on_the_results": {"notes": ["The relaxed crystal is itself among the listed phases, one built by analogy with a form of Ti₄V₃Mn₅.", "The magnetic order is undecided, since the lowest states are too close to rank with confidence."]}, "run_times": {"relaxation_and_ground_state": ["The learned potential PET-OMat, first guess at the structure, which DFT may not use (12 atoms): 9 s on 4 vCPUs (Intel Xeon).", "r²SCAN single point, 2 runs (12 atoms): 22 s (320 k-points, light settings) and 28 s (75 k-points, spin-polarised) on 4 vCPUs (AMD EPYC).", "r²SCAN single point, 26 runs (spin-polarised): from 18 s (12 atoms, 320 k-points, light settings) to 2.6 min (48 atoms, 80 k-points, light settings) on 16 vCPUs, summing to 20 min.", "r²SCAN relaxation, 5 runs (spin-polarised): from 41 s (12 atoms, 256 k-points, 6 steps) to 1.9 min (24 atoms, 128 k-points, 7 steps) on 16 vCPUs (AMD EPYC), summing to 5.9 min.", "r²SCAN single point, 11 runs (24 atoms, spin-polarised, light settings): from 1.8 min (160 k-points) to 8.5 min (192 k-points) on 16 vCPUs, summing to 39 min.", "r²SCAN single point with band energies (24 atoms, 300 k-points, bands at 158 k-points, spin-polarised): 2.1 min on 16 vCPUs (AMD EPYC).", "Together these used 18 vCPU-hours."]}}